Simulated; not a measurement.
{"formula": "NaCd2PuO6", "space_group": "R3", "property": "magnetic ground state among collinear orders", "method": {"name": "r²SCAN", "program": "dft", "known_error": "On compounds of Ce, Yb and the actinides in our tests, it told rightly whether a magnet has a net moment or is an antiferromagnet in 29 of 41, and gave moments to 30 of 43 that have no magnetic order."}, "notes": ["The moments are spins alone, and a site's is that within a sphere whose radius is about 0.4 of its atom's shortest bond.", "A label such as O1 counts that element's sites, in the structure's order.", "The values with spin–orbit coupling rest on a further run, with no atom moved and the spins started along c. All the others leave it out. A small change in an actinide's spin doesn't show that the coupling matters little.", "A partly filled 5f shell has several states in r²SCAN, and a calculation can end in one that is up to 0.1 eV per atom above the lowest, with another gap and another ranking of the magnetic orders.", "The moments on plutonium are the spins alone, without the orbital moment, which opposes the spin and is usually as large or larger. The real moments on plutonium, and their order, may be quite different, or they may vanish.", "r²SCAN puts the filled 5f levels of plutonium too high and the empty ones too low, so the real gap may be much wider than r²SCAN's, as it was by 1.5 to 2 eV in our tests of three dioxides.", "With spin–orbit coupling a gap in r²SCAN is usually too narrow, so it needn't be nearer the real one than the gap without."], "caution": "Some of these results are doubtful; see the notes after them.", "values": {"magnetic_order": "ferromagnetic", "kind_of_order_is_decided_in_this_method": false, "net_moment_μB_per_formula_unit": 1.0, "magnetisation_T": 0.085, "site_moments_μB": {"Pu": 1.2, "O1": -0.07, "O2": -0.07}, "with_spin_orbit": {"sizes_of_spin_moments_μB": {"Pu": 1.1}, "net_spin_moment_μB_per_formula_unit": 0.97}, "without_it_on_the_same_k_points": {"sizes_of_spin_moments_μB": {"Pu": 1.2}, "net_spin_moment_μB_per_formula_unit": 1.0}, "list_of_orders": [{"order": "parallel spins", "energy_meV_per_magnetic_atom": 0}, {"order": "spins opposed in none of the Pu–Pu pairs at 5.64 Å and all at 5.96 Å", "energy_meV_per_magnetic_atom": 0.0}, {"order": "spins opposed in 2/3 of the Pu–Pu pairs at 5.64 Å and 1/3 at 5.96 Å", "energy_meV_per_magnetic_atom": 0.5}, {"order": "spins opposed in 2/3 of the Pu–Pu pairs at 5.64 Å and 2/3 at 5.96 Å", "energy_meV_per_magnetic_atom": 0.5}]}, "structure": {"cell": {"a": 5.64, "c": 14.979}, "sites": [["Na", "3a", 0, 0, 0], ["Cd", "3a", 0, 0, 0.2109], ["Cd", "3a", 0, 0, 0.7219], ["Pu", "3a", 0, 0, 0.5111], ["O", "9b", 0.0121, 0.727, 0.5936], ["O", "9b", 0.0463, 0.3518, 0.1053]], "relaxed_in": "r²SCAN", "starting_structure": "a calculated one from the Alexandria database"}, "ground_state": {"method": "r²SCAN", "program": "dft", "energy_above_hull_meV_per_atom": 67}, "notes_on_the_results": {"notes": ["By their coarse meshes of k-points, the list's energies can be several meV off.", "The lowest orders that were compared lie within 1 meV per magnetic atom of each other, so in this method the crystal would order only below about 10 K, if at all, unless other pairs of spins couple more strongly.", "The magnetic order is undecided, since the lowest states are too close to rank with confidence. One of them has opposed spins and no net moment, and the values are for another.", "This is the lowest state found from five collinear starts. The list's distances and energies, per Pu, are from rougher runs with fewer k-points, on the structure relaxed from parallel spins. With the full k-points, and relaxed only where that promised a gain, the best other state lies within 0.1 meV per Pu of it. In the rougher runs, an opposed order at +0.5 meV per Pu has a gap in r²SCAN that is 0.09 eV wider than parallel spins'. The list leaves out the state without moments, which lies at +697."]}}